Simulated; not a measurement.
{"formula": "NdScGe", "space_group": "I4/mmm", "property": "plasma frequency and Fermi velocity", "method": {"name": "r²SCAN", "program": "Our DFT code and BoltzTraP2 26.3.1", "known_error": "In our tests on 28 metals, its plasma frequencies missed the measured ones by 13% in the median and were mostly too high, most of all in the magnets Fe and FeSn, at 1.7 and 2.6 times the measured."}, "notes": ["BoltzTraP2 interpolated the bands from 161 irreducible k-points. The sums over the Fermi surface are at 300 K, without spin–orbit coupling. The plasma frequency is Drude's, unscreened. All electrons are taken to have one mean free path λ, which isn't calculated. Correlations that make electrons heavier are left out.", "These are the figures of the magnetic order that is given, and can change much with that order.", "The remaining notes are on the crystal's structure and ground state.", "Nd is calculated as trivalent, with its 4f electrons held in the core, so their moment and levels are left out. Its PAW file is pslibrary's, regenerated with an added f projector that was set by agreement with VASP.", "r²SCAN can give a metal moments that are too large, or that the real one lacks, and can choose the wrong order."], "structure": {"cell": {"a": 4.316, "c": 15.998}, "sites": [["Nd", "4e", 0, 0, 0.1774], ["Sc", "4c", 0, 0.5, 0], ["Ge", "4e", 0, 0, 0.3781]], "relaxed_in": "r²SCAN", "starting_structure": "a calculated one from the Materials Project"}, "values": {"plasma_frequency_eV": 2.16, "rms_fermi_velocity_1e5_m_per_s": 2.95, "resistivity_times_mean_free_path_1e-16_ohm_m2": 33.8, "lowest_plasma_frequency_eV": 1.48, "highest_plasma_frequency_eV": 2.44, "resistivity_times_mean_free_path_along_best_axis_1e-16_ohm_m2": 26.7, "resistivity_times_mean_free_path_along_worst_axis_1e-16_ohm_m2": 72.2, "spin_polarisation_of_current_percent": 64}, "ground_state": {"method": "r²SCAN", "program": "our DFT code", "energy_above_hull_meV_per_atom": 0, "magnetic_order_without_4f_moments": "ferromagnetic"}, "notes_on_the_results": {"notes": ["The plasma frequency is 2.44 eV in the ab plane and 1.48 along c, with a root mean square of 2.16.", "The resistivity times λ is 26.7 × 10⁻¹⁶ Ω m² in the ab plane and 72.2 along c, with a harmonic mean of 33.8.", "The mean plasma frequency is 1.96 eV for the majority spin and 0.92 eV for the minority spin, which add in squares. In these sums the two spins have 0.37 and 0.14 states per eV and atom, with root-mean-square velocities of 3.13 and 2.40 × 10⁵ m/s. With one relaxation time, the current's spin polarisation is 64%, in favour of the majority spin."]}, "run_times": {"this_property": ["Our DFT code, r²SCAN single point with band energies, 3 runs (6 atoms, 576 k-points, spin-polarised): from 13 s (bands at 60 k-points) to 20 s (bands at 320 k-points) on 16 vCPUs (AMD EPYC), summing to 49 s.", "BoltzTraP2, band interpolation and Boltzmann transport, 2 runs (6 atoms, 11 bands): 6 s (161 irreducible k-points) and 7 s (60 irreducible k-points) on 4 vCPUs (AMD EPYC).", "Together these used 14 vCPU-minutes."]}}